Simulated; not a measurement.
{"formula": "Tl5BrF4", "space_group": "C2/m", "property": "relaxed structure and formation energy", "method": {"name": "r²SCAN+rVV10", "program": "our DFT code"}, "notes": ["A learned potential took the relaxation's first steps, and DFT finished it. No distortion of lower symmetry was looked for, except any that an order of spins or orbitals brings, so the crystal may be unstable against one.", "The values with spin–orbit coupling rest on a further run, with no atom moved. All the others leave it out. In our tests on six compounds, our DFT code and VASP differed by 0.01 eV per atom on average in the coupling's effect on the formation energy.", "The hull is built from a list of measured and predicted phases of these elements, in the same method. Most of those were relaxed by a learned potential and then loosely by DFT, which in a few left the potential's cell as it was.", "Without spin–orbit coupling, which lowers free atoms of Tl, Pb, Bi and Po, the cohesive energy is too high.", "A label such as Tl1 counts that element's sites, in the structure's order.", "The formation energy is relative to hcp Tl, solid Br₂ and F₂ molecules.", "Our list of phases has no other structure of this formula, so none was compared.", "Without spin–orbit coupling, the gap in r²SCAN+rVV10 of a halide of Tl or Pb is typically about 10% too narrow.", "With spin–orbit coupling a gap in r²SCAN+rVV10 is usually too narrow, so it needn't be nearer the real one than the gap without."], "values": {"formation_energy_eV_per_atom": -1.641, "energy_above_hull_meV_per_atom": 61, "cohesive_energy_eV_per_atom": 3.32, "band_gap_eV": 2.02, "gap_is_direct": false, "least_direct_gap_eV": 2.24, "density_g_per_cm3": 8.44, "volume_Å3_per_atom": 23.17, "magnetic_order": "none", "formation_energy_with_spin_orbit_eV_per_atom": -1.553, "band_gap_with_spin_orbit_eV": 1.85, "least_direct_gap_with_spin_orbit_eV": 2.06, "dimensions_of_bonding": 3, "is_polar": false, "nearest_neighbours_Å": {"Tl–F": 2.46, "Tl–Br": 3.15}, "neighbours": {"Tl1": "6 F (2 at 2.70 and 4 at 2.78 Å) [TlF₆ octahedron, angles 81 to 99°]", "Tl2": "4 F (2 at 2.68 and 2 at 2.76 Å) and 1 Br at 3.15 Å", "Tl3": "3 F (1 at 2.46 and 2 at 2.70 Å) and 2 Br at 3.30 Å", "Br": "6 Tl (2 at 3.15 and 4 at 3.30 Å)", "F1": "5 Tl (2 at 2.68 and 3 at 2.70 Å)", "F2": "5 Tl (1 at 2.46, 2 at 2.76 and 2 at 2.78 Å)"}, "shortest_distances_of_other_pairs_Å": {"Tl–Tl": 3.47}, "lowest_mixture_of_other_formulas": [{"formula": "TlF", "space_group": "Pbcm", "share_of_atoms": 0.8, "formation_energy_eV_per_atom": -1.889, "structure_is_from": "the Materials Project"}, {"formula": "TlBr", "space_group": "Pm-3m", "share_of_atoms": 0.2, "formation_energy_eV_per_atom": -0.954, "structure_is_from": "the Materials Project"}], "energy_above_that_mixture_meV_per_atom": 61}, "structure": {"cell": {"a": 12.84, "b": 3.937, "c": 10.35, "beta": 117.66}, "sites": [["Tl", "2a", 0, 0, 0], ["Tl", "4i", 0.1943, 0, 0.8285], ["Tl", "4i", 0.3625, 0, 0.6266], ["Br", "2c", 0, 0, 0.5], ["F", "4i", 0.2047, 0, 0.2494], ["F", "4i", 0.4477, 0, 0.1501]], "relaxed_in": "r²SCAN+rVV10", "before_relaxation": {"source": "a calculated one from the Alexandria database", "space_group": "C2/m", "cell": {"a": 13.414, "b": 4.018, "c": 10.819, "beta": 116.38}, "sites": [["Tl", "2a", 0, 0, 0], ["Tl", "4i", 0.1856, 0, 0.8128], ["Tl", "4i", 0.3698, 0, 0.6364], ["Br", "2c", 0, 0, 0.5], ["F", "4i", 0.1954, 0, 0.2411], ["F", "4i", 0.447, 0, 0.1507]]}}, "notes_on_the_results": {"notes": ["Through its 6 F, Tl1 shares edges with 8 Tl, and corners with 8 Tl (Tl–F–Tl 96 to 153°). Through its 1 Br and 4 F, Tl2 shares edges with 6 Tl, and corners with 9 Tl (Tl–F/Br–Tl 96 to 180°). Through its 2 Br and 3 F, Tl3 shares edges with 8 Tl, and corners with 6 Tl (Tl–Br/F–Tl 97 to 180°).", "No moments survive from a start with parallel spins.", "The band gap is indirect, from Γ to the zone-boundary point k = (0.5, 0.5, −0.5). The least direct gap lies at the zone-boundary point k = (0, 0, 0.5). Here k is in the reciprocal axes of the conventional cell."], "on_the_method": {"known_error": "On compounds with a large volume per atom in our tests, it missed measured formation enthalpies by 0.06 eV per atom and volumes by 1.7% on average. Its competing phases and elements may have used any of our builds. Put on one zero, their energies agreed within 0.13 meV per atom in nine of ten, but about one magnetic run in fifty ended in another state."}}, "run_times": {"relaxation_and_ground_state": ["The learned potential PET-MAD, first guess at the structure, which DFT may not use (10 atoms): 13 s on 4 vCPUs (AMD EPYC).", "Our DFT code, r²SCAN+rVV10 single point, 2 runs (10 atoms): 8 s (30 k-points) and 19 s (36 k-points, spin-polarised) on 4 vCPUs (Intel Xeon).", "Our DFT code, r²SCAN+rVV10 relaxation, 2 runs (10 atoms): 11 s (180 k-points, 2 steps) and 15 s (36 k-points, 8 steps) on 16 vCPUs (Intel Xeon).", "Our DFT code, r²SCAN+rVV10 single point with band energies (10 atoms, 36 k-points, bands at 105 k-points): 8 s on 16 vCPUs (Intel Xeon).", "Our DFT code, r²SCAN+rVV10 single point with band energies (10 atoms, 36 k-points, bands at 28 k-points): 14 s on 4 vCPUs (Intel Xeon).", "Our DFT code, r²SCAN+rVV10+SOC single point with band energies, 2 runs (10 atoms, 30 k-points): 9 s (bands at 10 k-points) and 10 s (with a search for the band edges over many further k-points) on 16 vCPUs (Intel Xeon).", "Together these used 18 vCPU-minutes."]}}